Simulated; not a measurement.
{"formula": "FePt2Au", "space_group": "R-3m", "property": "relaxed structure and formation energy", "method": {"name": "r²SCAN", "program": "our DFT code", "known_error": "On magnetic metals in our tests, it missed measured formation enthalpies by 0.08 eV per atom and volumes by 2% on average. Its competing phases and elements may have used any of our builds. Put on one zero, their energies agreed within 0.13 meV per atom in nine of ten, but about one magnetic run in fifty ended in another state."}, "notes": ["A learned potential took the relaxation's first steps, and DFT finished it. No distortion of lower symmetry was looked for, except any that an order of spins or orbitals brings, so the crystal may be unstable against one.", "The values with spin–orbit coupling rest on a further run, with no atom moved and the spins started along c. All the others leave it out. In our tests on six compounds, our DFT code and VASP differed by 0.01 eV per atom on average in the coupling's effect on the formation energy.", "The hull is built from a list of measured and predicted phases of these elements, in the same method. Most of those were relaxed by a learned potential and then loosely by DFT, which in a few left the potential's cell as it was.", "In our tests the cohesive energies of 22 transition metals missed by 0.4 eV per atom on average, and a compound carries its elements' errors in proportion.", "The states at the Fermi level are averaged over about 0.1 eV.", "The formation energy is relative to ferromagnetic bcc Fe, fcc Pt and fcc Au.", "Our list of phases has no other structure of this formula, so none was compared.", "r²SCAN puts the magnetic metals Cr, Fe and Co too low in energy beside many of their compounds, so one that has been made can seem unstable, most of all where that element is among its competing phases. In our tests, the formation energies of CoSb, Co₂P, Zr₂Co, HfCo₂, FeGe, FeSi and Cr₃Si lay about 0.1 to 0.2 eV per atom above measured ones, but those of Pt's alloys with Cr or Fe (CrPt₃, FePt, FePt₃ and Fe₃Pt) lay about as far below.", "r²SCAN can give a metal moments that are too large, or that the real one lacks, and can choose the wrong order."], "caution": "Some of these results are doubtful; see the notes after them.", "structure": {"cell": {"a": 2.783, "c": 27.306}, "sites": [["Fe", "3a", 0, 0, 0], ["Pt", "6c", 0, 0, 0.2577], ["Au", "3b", 0, 0, 0.5]], "relaxed_in": "r²SCAN", "before_relaxation": {"source": "a calculated one from the Alexandria database", "space_group": "R-3m", "cell": {"a": 2.784, "c": 27.812}, "sites": [["Fe", "3a", 0, 0, 0], ["Pt", "6c", 0, 0, 0.2578], ["Au", "3b", 0, 0, 0.5]]}}, "values": {"formation_energy_eV_per_atom": -0.155, "energy_above_hull_meV_per_atom": 79, "cohesive_energy_eV_per_atom": 5.02, "band_gap_eV": 0.0, "states_at_fermi_level_per_eV_per_atom": 0.57, "unenhanced_sommerfeld_coefficient_mJ_per_K2_per_mol_of_atoms": 1.35, "density_g_per_cm3": 17.49, "volume_Å3_per_atom": 15.27, "magnetic_order": "antiferromagnetic", "kind_of_order_is_decided_in_this_method": false, "net_moment_μB_per_formula_unit": 0.0, "formation_energy_with_spin_orbit_eV_per_atom": -0.142, "band_gap_with_spin_orbit_eV": 0.0, "states_at_fermi_level_with_spin_orbit_per_eV_per_atom": 0.61, "dimensions_of_bonding": 3, "is_polar": false, "nearest_neighbours_Å": {"Fe–Pt": 2.62, "Au–Au": 2.78}, "neighbours": {"Fe": "6 Pt at 2.62 Å and 6 Fe at 2.78 Å [cuboctahedron]", "Pt": "3 Fe at 2.62 Å, 6 Pt at 2.78 Å and 3 Au at 2.96 Å [cuboctahedron]", "Au": "6 Au at 2.78 Å and 6 Pt at 2.96 Å [cuboctahedron]"}, "lowest_mixture_of_other_formulas": [{"formula": "FePt3", "space_group": "Pm-3m", "share_of_atoms": 0.5, "formation_energy_eV_per_atom": -0.297, "structure_is_from": "the Materials Project"}, {"formula": "FePt", "space_group": "P4/mmm", "share_of_atoms": 0.25, "formation_energy_eV_per_atom": -0.341, "structure_is_from": "the Materials Project"}, {"formula": "Au", "share_of_atoms": 0.25}], "energy_above_that_mixture_meV_per_atom": 79}, "notes_on_the_results": {"notes": ["The magnetic order is undecided, since the lowest states are too close to rank with confidence."]}, "run_times": {"relaxation_and_ground_state": ["The learned potential PET-OMat, first guess at the structure, which DFT may not use (4 atoms): 10 s on 4 vCPUs (AMD EPYC).", "Our DFT code, r²SCAN single point, 7 runs: from 5 s (4 atoms, 128 k-points, spin-polarised) to 16 s (8 atoms, 392 k-points, spin-polarised, light settings) on 4 vCPUs (AMD EPYC), summing to 76 s.", "Our DFT code, r²SCAN single point, 6 runs (spin-polarised): from 9 s (16 atoms, 196 k-points, light settings) to 42 s (16 atoms, 256 k-points, light settings) on 16 vCPUs (AMD EPYC), summing to 2.3 min.", "Our DFT code, r²SCAN relaxation (4 atoms, 675 k-points, spin-polarised, 5 steps): 15 s on 4 vCPUs (AMD EPYC).", "Our DFT code, r²SCAN relaxation, 3 runs (spin-polarised): from 14 s (8 atoms, 308 k-points, 6 steps) to 32 s (8 atoms, 1,728 k-points, 5 steps) on 16 vCPUs (AMD EPYC), summing to 71 s.", "Our DFT code, r²SCAN single point (8 atoms, 392 k-points, spin-polarised, light settings): 23 s on 16 vCPUs (AMD EPYC).", "Our DFT code, r²SCAN single point with band energies (8 atoms, 1,728 k-points, bands at 179 k-points, spin-polarised): 24 s on 16 vCPUs (AMD EPYC).", "Our DFT code, r²SCAN single point with density of states (8 atoms, 196 k-points, 1,568-point k-mesh for the density of states, spin-polarised): 10 s on 16 vCPUs (AMD EPYC).", "Our DFT code, r²SCAN+SOC single point with density of states (8 atoms, 196 k-points, 1,568-point k-mesh for the density of states): 32 s on 16 vCPUs (AMD EPYC).", "Together these used 86 vCPU-minutes."]}}